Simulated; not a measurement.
{"formula": "Sr2Rh4ZnSn3", "space_group": "P-4m2", "property": "optical response and colour of a metal", "method": {"name": "r²SCAN", "program": "dft", "known_error": "In our tests on 21 metals, its reflectance near 633 nm missed the measured one by 4 percentage points in the median, but by 19 to 28 in copper, TiN and AuAl₂, and in an earlier test by 38 in VN."}, "notes": ["The spectrum is that of independent particles, without local fields or spin–orbit coupling. The free electrons' damping isn't calculated, but taken as 0.1 eV. The transitions between bands are smeared by 0.1 eV, and their lifetimes, which would smooth peaks and dips, are left out.", "A reflectance is a flat surface's at normal incidence, and the colour is that of its mirror reflection in daylight. They and ε are means over polarisations. The film is free-standing and has that mean ε, and the sunlight is AM1.5G. The sphere is far smaller than the wavelength, and a value for a range is a mean over photon energy.", "The lowest plasmon is taken as the first energy at which ε₁ rises through zero with an ε₂ under 2, or under 5 if that zero is sharp. The strongest peak of energy loss can lie far higher. Over 8 eV ε₁ often grazes zero, so the plasmon can be many eV wide, and another zero could have counted. Its energy hasn't been tested against measurement."], "values": {"unscreened_plasma_energy_of_free_electrons_eV": 3.75, "least_unscreened_plasma_energy_over_polarisations_eV": 3.06, "polarisation_of_plasmon_and_onset": "across c", "lowest_plasmon_eV": 12.39, "interband_onset_eV": null, "reflectance_percent": {"450 nm": 54, "550 nm": 55, "633 nm": 59, "650 nm": 59}, "permittivity_at_633_nm": {"ε1": -5.7, "ε2": 16}, "interband_ε2": {"0.5 eV": 78, "0.75 eV": 45, "1 eV": 34, "1.25 eV": 29, "1.5 eV": 19, "2 eV": 15, "3 eV": 7.9, "5 eV": 4.2}, "plasmonic_quality_−ε1/ε2_at_633_nm": 0.36, "colour_CIELAB": {"L*": 79, "a*": 1, "b*": 2, "C*": 2}, "sunlight_absorbed_by_an_opaque_piece_percent": 39, "daylight_through_a_10_nm_film_percent": 31, "width_of_hyperbolic_range_eV": 0.0, "absorption_of_a_small_sphere_in_water_um2_per_um3": {"400 to 700 nm": 24, "700 to 1350 nm": 5.8}, "mean_interband_ε2_from_800_to_2500_nm": 38}, "structure": {"cell": {"a": 4.475, "c": 10.68}, "sites": [["Sr", "2g", 0, 0.5, 0.2508], ["Rh", "1a", 0, 0, 0], ["Rh", "1b", 0.5, 0.5, 0], ["Rh", "2g", 0, 0.5, 0.6244], ["Zn", "1c", 0.5, 0.5, 0.5], ["Sn", "1d", 0, 0, 0.5], ["Sn", "2g", 0, 0.5, 0.8715]], "relaxed_in": "r²SCAN", "starting_structure": "a calculated one from the Alexandria database"}, "ground_state": {"method": "r²SCAN", "program": "dft", "energy_above_hull_meV_per_atom": 20, "magnetic_order": "none"}, "notes_on_the_results": {"notes": ["The free electrons' plasma energy is 3.75 eV (4.1 across c and 3.1 along c). The plasmon is given for light polarised across c, where the crystal conducts best. That polarisation's ε₁ first rises through zero at 4.53 eV, but with an ε₂ of 3.8 that is too damped to count as a plasmon. With such a loss a zero counts only if its width is under a fifth of its energy, and this one's width is 2.66 eV. The lowest zero that is sharp, or has little loss, is the plasmon at 12.39 eV.", "Up to 8 eV, the mean ε₂ of the transitions between bands has a local peak of 83 at 0.4 eV. For light polarised across c, the ε₂ of the transitions between bands is already over 1 at 0.3 eV, the lowest energy that is looked at, so no onset is given. A clear window, in which it stays under 1 just above the plasmon, is looked for only where the plasmon lies under 5 eV.", "At 633 nm, depending on the polarisation, it reflects 58% across c and 60% along c, a contrast of 2 points.", "The absorption of a small sphere of it in water has no strong, clear peak between 0.5 and 5 eV, but rises to 67 μm² per μm³ by 5 eV. The sphere's plasmon needs ε₁ near −3.5 and a small ε₂.", "From 3.50 eV to 4.53 eV, ε₁ is negative for one polarisation and positive for another, and that is the widest of several such stretches. But to count as hyperbolic it has to be larger in size than ε₂ in both, and no such range is 0.05 eV wide. Within that stretch it comes nearest at 3.72 eV, where ε is −2.4 + 5.0i across c and 1.1 + 5.5i along c."]}, "run_times": {"this_property": ["r²SCAN single point with independent-particle optics (10 atoms, 294 k-points, 147-point k-mesh for the optics, 166 bands, k·p interpolation between the k-points): 1.9 min on 4 vCPUs (AMD EPYC)."]}}